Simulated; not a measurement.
{"formula": "CsUTeO6", "space_group": "Imma", "property": "effective masses", "method": {"name": "r²SCAN without spin–orbit coupling or phonons, as the bare bands' conductivity masses, averaged over each edge's carriers at 300 K", "program": "The DFT code and BoltzTraP2 26.3.1", "known_error": "We have no test on magnets or on bands as narrow as its holes', whose masses depend strongly on the functional, and whose real carriers often hop as small polarons."}, "notes": ["A carrier's mass is the harmonic mean over directions.", "The distance to the next band is the least at one k-point, among the states within 0.1 eV of the edge.", "The moments are held in their order, which a real crystal may have lost at 300 K. Another order, even of nearly the same energy, can halve or double a heavy mass.", "Values are capped at 50 mₑ. A heavier mass is only rough, and the interpolation's noise can make it far too light.", "In reality an actinide's 5f bands are much changed by spin–orbit coupling and by correlation, which are left out, so the figures for any edge that is made of them are only a rough guide.", "Coordinates of k are in the reciprocal axes of the conventional cell.", "The remaining notes are on the crystal's structure and ground state.", "A partly filled 5f shell has several states in r²SCAN, and a calculation can end in one that is up to 0.1 eV per atom above the lowest, with another gap and another ranking of the magnetic orders.", "The ground state's moments on uranium are the spins alone, without the orbital moments that spin–orbit coupling brings. The real moments on uranium, and their order, may be quite different, or they may vanish.", "r²SCAN puts the filled 5f levels of uranium too high and the empty ones too low, so the real gap may be much wider than r²SCAN's, as it was by 1.5 to 2 eV in our tests of three dioxides.", "With spin–orbit coupling a gap in r²SCAN is usually too narrow, so it needn't be nearer the real one than the gap without.", "r²SCAN can choose the wrong magnetic order, or give one to a crystal that really has none."], "caution": "Some of these results are doubtful; see the notes after them.", "values": {"electron_mass_mₑ": 1.5, "electron_masses_by_direction_mₑ": {"along a": 1.5, "along c": 1.6, "along b": 1.6}, "electron_density_of_states_mass_mₑ": 1.6, "effective_density_of_conduction_states_at_300_K_per_cm3": 5e+19, "conduction_bottom_at": "zone-boundary point k = (0, 0, 1)", "distance_to_the_next_conduction_band_of_its_spin_eV": 0.92, "hole_mass_mₑ": "over 50", "hole_masses_by_direction_mₑ": {"along a": "over 50", "along c": "over 50", "along b": "over 50"}, "hole_density_of_states_mass_mₑ": 38, "effective_density_of_valence_states_at_300_K_per_cm3": 5.9e+21, "valence_top_at": "zone-boundary point k = (0.5, 0, 0.5)", "distance_to_the_next_valence_band_of_its_spin_eV": 1.63}, "structure": {"cell": {"a": 7.366, "b": 7.84, "c": 10.871}, "sites": [["Cs", "4e", 0, 0.25, 0.6167], ["U", "4a", 0, 0, 0], ["Te", "4c", 0.25, 0.25, 0.25], ["O", "4e", 0, 0.25, 0.3098], ["O", "4e", 0, 0.25, 0.9282], ["O", "16j", 0.2035, 0.0764, 0.1309]], "relaxed_in": "r²SCAN", "starting_structure": "a calculated one from the Alexandria database"}, "ground_state": {"method": "r²SCAN", "program": "dft", "energy_above_hull_meV_per_atom": 0, "magnetic_order": "antiferromagnetic"}, "notes_on_the_results": {"notes": ["The valence band comes within 0.02 eV of its top at the zone-boundary point k = (0, 0, 1) too.", "Holes, whose edge lies at the zone-boundary point k = (0.5, 0, 0.5): 2900 mₑ along a, 5500 along c and 5800 along b, with a harmonic mean of 4300. Their band comes within 0.02 eV of that edge at the zone-boundary point k = (0, 0, 1), where the gap counts as direct. Their density-of-states mass, with all bands and valleys, is 38.0 mₑ. At the edge's own wavevector, the next band of its spin lies 1.87 eV lower. Among the states within 0.1 eV of the edge, that vertical distance falls to about 1.63 eV.", "The gap of these bands, 0.85 eV, is well under HSE06's, 2.86, so their edges may be other states than the real ones, or have other shapes."]}, "run_times": {"this_property": ["r²SCAN single point with band energies, 6 runs (18 atoms, 5×5×5 k-mesh, spin-polarised): from 16 s (bands at 1 k-point) to 54 s (bands at 320 k-points) on 16 vCPUs (AMD EPYC), summing to 3.4 min.", "BoltzTraP2, band interpolation and Boltzmann transport (18 atoms, 4 bands, 411 irreducible k-points): 5 s on 4 vCPUs (AMD EPYC).", "Together these used 54 vCPU-minutes."]}}